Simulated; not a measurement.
{"formula": "SnBSe3", "space_group": "P1", "property": "electronic permittivity and Born charges", "method": {"name": "HSE06 perturbation theory, with the ions held, on the structure from r²SCAN+rVV10", "program": "dft", "known_error": "In our tests of HSE06 on 19 crystals without moments, the electronic permittivity was typically 2% from the measured one, and at worst 35% too low."}, "notes": ["The indices and the reflectance, at normal incidence, hold well below the gap and above the vibrations, and the polarisability is by Clausius and Mossotti's relation. A single permittivity is a mean over directions, and the single index and the reflectance follow from the mean electronic permittivity. The principal indices are listed lowest first, and the birefringence is their spread.", "Tensors have x along a and y in the plane of a and b, and a Born tensor is that of the atom at its site's listed position, with a row for each direction of the field. An element's sites are numbered in the structure's order.", "The structure's stability wasn't tested in HSE06.", "The values leave out spin–orbit coupling."], "caution": "Some of these results are doubtful; see the notes after them.", "structure": {"cell": {"a": 6.45, "b": 6.725, "c": 6.816, "alpha": 97.11, "beta": 115.79, "gamma": 105.38}, "sites": [["Sn", "1a", 0, 0, 0], ["Sn", "1a", 0.4693, 0.5742, 0.3275], ["B", "1a", 0.3356, 0.3229, 0.8059], ["B", "1a", 0.8563, 0.3913, 0.7719], ["Se", "1a", 0.0042, 0.6631, 0.6865], ["Se", "1a", 0.4182, 0.654, 0.8976], ["Se", "1a", 0.4679, 0.2164, 0.0933], ["Se", "1a", 0.4722, 0.2446, 0.5972], ["Se", "1a", 0.9563, 0.1648, 0.6336], ["Se", "1a", 0.9803, 0.4548, 0.1128]], "relaxed_in": "r²SCAN+rVV10", "starting_structure": "a calculated one from the Alexandria database"}, "values": {"electronic_permittivity": 8.64, "refractive_index": 2.94, "principal_refractive_indices": [2.596, 2.751, 3.407], "birefringence": 0.811, "reflectance_below_the_gap": 0.242, "electronic_polarisability_Å3_per_formula_unit": 21.1, "electronic_permittivity_tensor": [[9.79, -0.05, 2.31], [-0.05, 7.5, -0.36], [2.31, -0.36, 8.63]], "born_charges_e": [{"site": "Sn1", "mean": 2.9, "tensor": [[2.22, -0.18, -0.18], [-0.3, 4.17, 0.74], [-0.15, 0.68, 2.31]]}, {"site": "Sn2", "mean": 2.45, "tensor": [[1.16, 0.23, 0.52], [0.14, 2.17, -0.59], [-0.3, -0.66, 4.02]]}, {"site": "B1", "mean": 1.03, "tensor": [[1.49, -0.29, -1.1], [0.42, 0.85, -0.18], [-0.72, -0.32, 0.75]]}, {"site": "B2", "mean": 1.14, "tensor": [[0.89, -0.19, 0.67], [-0.01, 1.3, -0.5], [0.17, -0.05, 1.21]]}, {"site": "Se1", "mean": 0.07, "tensor": [[1.03, -0.47, 2.08], [0.07, -1.52, -0.6], [2.23, -0.72, 0.69]]}, {"site": "Se2", "mean": -1.57, "tensor": [[-1.33, 0.76, -0.94], [-0.16, -0.72, 0.43], [-0.85, 0.76, -2.65]]}, {"site": "Se3", "mean": -1.47, "tensor": [[-1.34, -0.5, 0.34], [-0.31, -1.65, -0.19], [-0.07, -0.53, -1.41]]}, {"site": "Se4", "mean": -1.51, "tensor": [[-1.62, -0.19, -0.07], [-0.1, -1.17, 0.38], [0.03, 0.82, -1.74]]}, {"site": "Se5", "mean": -1.03, "tensor": [[-0.85, 0.28, 0.03], [-0.16, -1.27, 0.51], [0.33, 0.45, -0.97]]}, {"site": "Se6", "mean": -2.02, "tensor": [[-1.66, 0.54, -1.34], [0.42, -2.17, 0], [-0.67, -0.42, -2.22]]}]}, "ground_state": {"method": "r²SCAN+rVV10", "program": "dft", "energy_above_hull_meV_per_atom": 121, "magnetic_order": "none"}, "notes_on_the_results": {"notes": ["Where the gap without exact exchange is narrow or closed, as it is here, HSE06's electronic permittivity can be far off.", "The remaining notes are on the crystal's structure and ground state.", "At its size, the gap in r²SCAN+rVV10 is typically 20 to 40% too narrow, by our tests, and can be under half the real one."]}, "run_times": {"this_property": ["HSE06 single point (10 atoms, 36 k-points): 51 s on 16 vCPUs (Intel Xeon).", "HSE06 DFPT permittivity and Born charges with their ground state (10 atoms, 36 k-points, further k-points of its own for the field's response): 13 min on 32 vCPUs (Intel Xeon).", "Together these used 7.2 vCPU-hours."]}}